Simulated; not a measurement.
{"material": "Pb(111) on ZrSiO₄(101) (zircon structure)", "family": "metal films on oxides and halides", "design": {"metal": "Pb(111)", "substrate": "ZrSiO4(101)"}, "interface": "Pb(111) on ZrSiO₄(101) (zircon structure)", "metal_structure": "fcc", "model": "A clean film on a clean face, at 0 K. It is strained to a common cell with at least six of its atoms to a layer, and never to a smaller one or a multiple of that, even where the two lattices match, so it usually meets the face at many different sites. The work of adhesion is the work to part them, or twice the metal's surface energy if that is less. The contact angle follows from it by the Young–Dupré equation.", "method": "r²SCAN+rVV10 with PAW at 450 eV, in the DFT code. The learned potential PET-MAD searched for the face's reconstruction and the film's placing, and DFT relaxed the lowest that it found, with the ceramic's lower half held and the film's outer layers rigid. There is no dipole correction. Each material's crystal and surface energy, and an insulator's band edges, were calculated once beforehand, and aren't among this design's timed runs.", "check_against_measurements": {"summary": "The work of adhesion was compared with published wetting, mostly read at second hand (Harding 1970, Ogino 1973, Li 1992, Gladkikh 2015, and others). Nearly all is of liquid drops, whose works were divided by 0.78, the median ratio of the liquids' measured tensions to the calculated surface energies. On 46 pairs, changes were 0.73 J/m² off, against 0.84 for predicting none, but changes of substrate alone were no better than predicting none, and Fe, Co and Ni on silica came out about 1 J/m² too low. So the least change is supported only for a change of metal. A single contact angle, fitted to all pairs, does better, at 0.60. Pairs that reacted in the laboratory were left out, though some are allowed here, such as Ti on MgO. The angle was not scored, and the height and the barrier are unchecked. Three pairs that were found later, on Y₂O₃ and BaTiO₃, were missed by 0.4 to 0.6 J/m², and leave those figures nearly as they are. Only 16 of the listed crystals were compared, so the rest are unchecked, as are films of Sb, Bi and compounds.", "properties": {"work of adhesion": {"bar": "missed, with an error in a change of 0.73 J/m² where at most 0.45 was allowed, and 73% of signs right where 80% were needed", "least_change_taken_as_resolved": "0.8 J/m²"}}, "failed": {"a work of adhesion's change between two substrates": "an error in a change of 0.68 J/m², against a bar of 0.45 and 0.60 for predicting no change"}}, "work_of_adhesion_J_per_m2": 0.64, "work_to_part_J_per_m2": 0.64, "work_to_part_before_sides_relax_J_per_m2": 0.97, "work_to_part_by_PET_MAD_J_per_m2": 0.55, "given_back_as_sides_relax_J_per_m2": {"film": 0.2, "ceramic": 0.13}, "contact_angle_degrees": 69, "metal_surface_energy_J_per_m2": 0.47, "ceramic_surface_energy_mean_of_both_faces_J_per_m2": 1.92, "first_layer_above_highest_ceramic_atom_angstrom": 2.69, "first_layer_to_nearest_ceramic_atom": {"Pb–Zr": {"least_angstrom": 3.13, "mean_angstrom": 3.53, "film_atoms": 11, "film_atoms_near_the_least": 5, "near_means_within_angstrom": 0.35}, "Pb–O": {"least_angstrom": 2.43, "mean_angstrom": 3.19, "film_atoms": 11, "film_atoms_near_the_least": 2, "near_means_within_angstrom": 0.35}, "Pb–Si": {"least_angstrom": 3.26, "mean_angstrom": 4.12, "film_atoms": 11, "film_atoms_near_the_least": 2, "near_means_within_angstrom": 0.35}}, "in_the_top_angstrom_of_a_cell_of_the_bare_face": "4 O, 1 Zr and 1 Si", "area_angstrom2": 117.8, "film_principal_strains": [0.0549, -0.0448], "angle_as_laid_between_film_shortest_in_plane_bond_and_face_shortest_repeat_degrees": 8.1, "k_mesh": [3, 2, 1], "electron_barrier_with_HSE06_edges_eV": 2.66, "ceramic_HSE06_gap_on_its_mesh_eV": 6.51, "barrier_range_over_the_middle_atoms_eV": 0.72, "barrier_definition": "The bulk's HSE06 conduction edge, lined up on the electrostatic potential at the slab's middle atoms, less the slab's r²SCAN+rVV10 Fermi level. The range is the span of those atoms' line-ups. That span is between single sites of a thin, relaxed slab, and isn't the mean's error. In 173 test designs the innermost atoms alone moved the mean by at most about 0.25 eV.", "bulk_HSE06_and_r2SCAN_edges_seconds_on_16_CPUs": 24, "structure_relaxed_by_PET_MAD": {"cell_angstrom": [[-7.16, 5.308, 0.0], [-7.87, -10.616, 0.0], [0.0, 0.0, 29.779]], "elements": ["Zr", "Zr", "Zr", "Zr", "O", "O", "O", "O", "O", "O", "O", "O", "O", "O", "O", "O", "O", "O", "O", "O", "Si", "Si", "Si", "Si", "Si", "Si", "Si", "Si", "O", "O", "O", "O", "O", "O", "O", "O", "O", "O", "O", "O", "O", "O", "O", "O", "Zr", "Zr", "Zr", "Zr", "Zr", "Zr", "Zr", "Zr", "O", "O", "O", "O", "O", "O", "O", "O", "O", "O", "O", "O", "O", "O", "O", "O", "Si", "Si", "Si", "Si", "Si", "Si", "Si", "Si", "O", "O", "O", "O", "O", "O", "O", "O", "O", "O", "O", "O", "O", "O", "O", "O", "Zr", "Zr", "Zr", "Zr", "Pb", "Pb", "Pb", "Pb", "Pb", "Pb", "Pb", "Pb", "Pb", "Pb", "Pb", "Pb", "Pb", "Pb", "Pb", "Pb", "Pb", "Pb", "Pb", "Pb", "Pb", "Pb", "Pb", "Pb", "Pb", "Pb", "Pb", "Pb", "Pb", "Pb", "Pb", "Pb", "Pb", "Pb", "Pb", "Pb", "Pb", "Pb", "Pb", "Pb", "Pb", "Pb", "Pb", "Pb"], "positions_angstrom": [[-8.674, -3.85, 5.588], [-3.127, -3.85, 5.588], [-4.74, 1.458, 5.588], [-7.062, -9.158, 5.588], [-7.682, -2.098, 5.5], [-2.134, -2.098, 5.5], [-11.617, -7.406, 5.5], [-6.069, -7.406, 5.5], [-6.127, -0.001, 5.5], [-0.579, -0.001, 5.5], [-10.062, -5.309, 5.5], [-4.514, -5.309, 5.5], [-4.75, -2.647, 5.89], [-6.362, 2.661, 5.89], [-8.684, -7.955, 5.89], [-10.297, -2.647, 5.89], [-7.108, -5.011, 6.271], [-8.721, 0.297, 6.271], [-3.173, 0.297, 6.271], [-12.656, -5.011, 6.271], [-7.381, -0.696, 6.243], [-1.833, -0.696, 6.243], [-11.316, -6.004, 6.243], [-5.768, -6.004, 6.243], [-10.237, -2.692, 7.475], [-4.689, -2.692, 7.475], [-6.302, 2.616, 7.475], [-8.624, -8.001, 7.475], [-8.907, -3.679, 7.636], [-3.359, -3.679, 7.636], [-4.972, 1.629, 7.636], [-7.294, -8.987, 7.636], [-7.256, -0.789, 7.909], [-1.708, -0.789, 7.909], [-11.191, -6.097, 7.909], [-5.643, -6.097, 7.909], [-5.966, -3.271, 8.271], [-7.579, 2.037, 8.271], [-9.901, -8.579, 8.271], [-11.514, -3.271, 8.271], [-10.054, -1.303, 8.271], [-4.506, -1.303, 8.271], [-6.119, 4.005, 8.271], [-8.441, -6.611, 8.271], [-7.386, -4.806, 8.592], [-8.999, 0.502, 8.592], [-3.452, 0.502, 8.592], [-12.934, -4.806, 8.592], [-6.287, -1.5, 9.652], [-7.908, 3.804, 9.656], [-10.223, -6.82, 9.637], [-11.841, -1.499, 9.633], [-9.159, -5.03, 10.047], [-10.771, 0.274, 10.028], [-5.214, 0.288, 10.043], [-14.692, -5.014, 10.052], [-7.697, -3.054, 10.052], [-9.305, 2.248, 10.035], [-3.757, 2.271, 10.031], [-13.233, -3.039, 10.058], [-8.002, -0.237, 10.36], [-2.446, -0.226, 10.349], [-11.935, -5.531, 10.342], [-6.39, -5.54, 10.356], [-4.77, -2.628, 10.66], [-6.398, 2.674, 10.669], [-8.7, -7.928, 10.702], [-10.332, -2.64, 10.686], [-9.005, -3.615, 10.816], [-3.457, -3.618, 10.799], [-5.064, 1.71, 10.807], [-7.386, -8.908, 10.821], [-7.884, -0.341, 12.002], [-2.32, -0.301, 12.001], [-11.842, -5.611, 11.976], [-6.313, -5.604, 12.006], [-6.562, -1.316, 12.048], [-8.166, 4.01, 12.032], [-10.534, -6.584, 12.056], [-12.142, -1.258, 12.099], [-8.958, -3.692, 12.432], [-3.409, -3.691, 12.398], [-4.992, 1.695, 12.406], [-7.29, -8.953, 12.44], [-9.154, -1.009, 12.746], [-3.593, -0.955, 12.734], [-13.145, -6.21, 12.741], [-7.581, -6.272, 12.744], [-6.106, -4.179, 12.751], [-7.643, 1.047, 12.791], [-2.046, 1.114, 12.718], [-11.639, -4.199, 12.762], [-4.958, -2.408, 12.77], [-6.665, 2.805, 12.787], [-9.021, -7.709, 12.805], [-10.604, -2.377, 12.774], [-4.68, -0.844, 15.674], [-8.424, 3.557, 15.63], [-5.22, 2.419, 15.752], [-7.721, -3.604, 14.565], [-4.019, -4.182, 15.574], [-7.986, 0.159, 15.474], [-10.286, -5.734, 15.611], [-6.999, -6.619, 15.672], [-10.77, -2.238, 15.893], [-9.649, -9.008, 15.768], [-13.513, -4.511, 14.402], [-6.139, 0.658, 18.438], [-2.803, -0.329, 18.474], [-6.596, 4.077, 18.349], [-8.818, -1.746, 18.368], [-5.58, -2.735, 18.285], [-9.38, 1.651, 18.374], [-11.708, -4.166, 18.364], [-8.386, -5.108, 18.385], [-12.193, -0.71, 18.481], [-11.108, -7.511, 18.436], [-7.758, -8.475, 18.448], [-7.524, 2.285, 21.418], [-4.204, 1.32, 21.418], [-0.885, 0.355, 21.418], [-10.321, -0.128, 21.418], [-7.002, -1.093, 21.418], [-3.682, -2.058, 21.418], [-13.118, -2.54, 21.418], [-9.799, -3.506, 21.418], [-6.48, -4.471, 21.418], [-12.596, -5.918, 21.418], [-9.277, -6.883, 21.418], [-4.963, -0.61, 24.279], [-8.804, 3.732, 24.279], [-5.485, 2.767, 24.279], [-7.76, -3.023, 24.279], [-4.441, -3.988, 24.279], [-8.282, 0.355, 24.279], [-10.557, -5.436, 24.279], [-7.238, -6.401, 24.279], [-11.079, -2.058, 24.279], [-10.035, -8.814, 24.279], [-13.877, -4.471, 24.279]]}, "structure_relaxed_by_DFT": {"cell_angstrom": [[-7.16, 5.308, 0.0], [-7.87, -10.616, 0.0], [0.0, 0.0, 29.779]], "elements": ["Zr", "Zr", "Zr", "Zr", "O", "O", "O", "O", "O", "O", "O", "O", "O", "O", "O", "O", "O", "O", "O", "O", "Si", "Si", "Si", "Si", "Si", "Si", "Si", "Si", "O", "O", "O", "O", "O", "O", "O", "O", "O", "O", "O", "O", "O", "O", "O", "O", "Zr", "Zr", "Zr", "Zr", "Zr", "Zr", "Zr", "Zr", "O", "O", "O", "O", "O", "O", "O", "O", "O", "O", "O", "O", "O", "O", "O", "O", "Si", "Si", "Si", "Si", "Si", "Si", "Si", "Si", "O", "O", "O", "O", "O", "O", "O", "O", "O", "O", "O", "O", "O", "O", "O", "O", "Zr", "Zr", "Zr", "Zr", "Pb", "Pb", "Pb", "Pb", "Pb", "Pb", "Pb", "Pb", "Pb", "Pb", "Pb", "Pb", "Pb", "Pb", "Pb", "Pb", "Pb", "Pb", "Pb", "Pb", "Pb", "Pb", "Pb", "Pb", "Pb", "Pb", "Pb", "Pb", "Pb", "Pb", "Pb", "Pb", "Pb", "Pb", "Pb", "Pb", "Pb", "Pb", "Pb", "Pb", "Pb", "Pb", "Pb", "Pb"], "positions_angstrom": [[-8.674, -3.85, 5.588], [-3.127, -3.85, 5.588], [-4.74, 1.458, 5.588], [-7.062, -9.158, 5.588], [-7.682, -2.098, 5.5], [-2.134, -2.098, 5.5], [-11.617, -7.406, 5.5], [-6.069, -7.406, 5.5], [-6.127, -0.001, 5.5], [-0.579, -0.001, 5.5], [-10.062, -5.309, 5.5], [-4.514, -5.309, 5.5], [-4.75, -2.647, 5.89], [-6.362, 2.661, 5.89], [-8.684, -7.955, 5.89], [-10.297, -2.647, 5.89], [-7.108, -5.011, 6.271], [-8.721, 0.297, 6.271], [-3.173, 0.297, 6.271], [-12.656, -5.011, 6.271], [-7.381, -0.696, 6.243], [-1.833, -0.696, 6.243], [-11.316, -6.004, 6.243], [-5.768, -6.004, 6.243], [-10.237, -2.692, 7.475], [-4.689, -2.692, 7.475], [-6.302, 2.616, 7.475], [-8.624, -8.001, 7.475], [-8.907, -3.679, 7.636], [-3.359, -3.679, 7.636], [-4.972, 1.629, 7.636], [-7.294, -8.987, 7.636], [-7.256, -0.789, 7.909], [-1.708, -0.789, 7.909], [-11.191, -6.097, 7.909], [-5.643, -6.097, 7.909], [-5.966, -3.271, 8.271], [-7.579, 2.037, 8.271], [-9.901, -8.579, 8.271], [-11.514, -3.271, 8.271], [-10.054, -1.303, 8.271], [-4.506, -1.303, 8.271], [-6.119, 4.005, 8.271], [-8.441, -6.611, 8.271], [-7.386, -4.806, 8.592], [-8.999, 0.502, 8.592], [-3.452, 0.502, 8.592], [-12.934, -4.806, 8.592], [-6.282, -1.509, 9.665], [-7.902, 3.802, 9.665], [-10.217, -6.821, 9.654], [-11.835, -1.505, 9.654], [-9.15, -5.029, 10.03], [-10.762, 0.279, 10.012], [-5.208, 0.291, 10.02], [-14.689, -5.014, 10.034], [-7.697, -3.06, 10.028], [-9.305, 2.246, 10.017], [-3.758, 2.264, 10.012], [-13.236, -3.049, 10.038], [-8.003, -0.235, 10.333], [-2.449, -0.227, 10.324], [-11.938, -5.534, 10.328], [-6.389, -5.538, 10.329], [-4.768, -2.636, 10.645], [-6.39, 2.673, 10.649], [-8.7, -7.936, 10.683], [-10.324, -2.646, 10.666], [-8.999, -3.618, 10.812], [-3.453, -3.617, 10.794], [-5.062, 1.706, 10.797], [-7.383, -8.913, 10.82], [-7.878, -0.343, 11.979], [-2.326, -0.306, 11.979], [-11.84, -5.612, 11.972], [-6.296, -5.613, 11.983], [-6.551, -1.32, 11.982], [-8.165, 4.007, 11.984], [-10.525, -6.595, 12.009], [-12.121, -1.274, 12.019], [-8.942, -3.683, 12.422], [-3.398, -3.68, 12.393], [-4.993, 1.686, 12.395], [-7.295, -8.964, 12.434], [-9.148, -1.008, 12.714], [-3.604, -0.964, 12.692], [-13.142, -6.223, 12.716], [-7.573, -6.291, 12.693], [-6.078, -4.191, 12.717], [-7.628, 1.056, 12.739], [-2.054, 1.116, 12.677], [-11.614, -4.202, 12.737], [-4.963, -2.428, 12.774], [-6.648, 2.813, 12.774], [-9.009, -7.718, 12.797], [-10.586, -2.397, 12.77], [-4.709, -0.74, 15.667], [-8.468, 3.524, 15.634], [-5.191, 2.541, 15.757], [-7.713, -3.628, 14.704], [-4.118, -4.18, 15.664], [-8.04, 0.162, 15.472], [-10.295, -5.681, 15.588], [-6.973, -6.633, 15.688], [-10.759, -2.249, 15.891], [-9.721, -9.058, 15.76], [-13.545, -4.51, 14.519], [-6.18, 0.691, 18.354], [-2.828, -0.3, 18.44], [-6.646, 4.094, 18.33], [-8.821, -1.709, 18.413], [-5.572, -2.648, 18.322], [-9.414, 1.66, 18.385], [-11.74, -4.162, 18.324], [-8.446, -5.076, 18.364], [-12.273, -0.688, 18.422], [-11.131, -7.465, 18.414], [-7.803, -8.464, 18.416], [-7.498, 2.251, 21.282], [-4.178, 1.286, 21.282], [-0.859, 0.321, 21.282], [-10.295, -0.162, 21.282], [-6.976, -1.127, 21.282], [-3.656, -2.092, 21.282], [-13.092, -2.575, 21.282], [-9.773, -3.54, 21.282], [-6.454, -4.505, 21.282], [-12.57, -5.952, 21.282], [-9.251, -6.918, 21.282], [-4.937, -0.644, 24.142], [-8.778, 3.698, 24.142], [-5.459, 2.733, 24.142], [-7.734, -3.057, 24.142], [-4.415, -4.022, 24.142], [-8.256, 0.321, 24.142], [-10.531, -5.47, 24.142], [-7.212, -6.435, 24.142], [-11.053, -2.092, 24.142], [-10.009, -8.848, 24.142], [-13.851, -4.505, 24.142]]}, "notes_on_the_results": {"warnings": ["In every placing that PET-MAD tried, some atom left its layer, so this interface is not abrupt."]}, "run_times": ["search of a film's placings with PET-MAD (140 atoms): 131 s on 16 vCPUs (AMD EPYC).", "r²SCAN+rVV10 relaxation of a slab, 5 runs (44 to 140 atoms): 41 to 317 s each on 16 vCPUs (AMD EPYC, Intel Xeon).", "r²SCAN+rVV10 levels of a slab (140 atoms): 82 s on 16 vCPUs (AMD EPYC)."]}